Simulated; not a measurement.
{"formula": "CeYbS3", "space_group": "Cmcm", "property": "electronic permittivity and Born charges", "method": {"name": "HSE06 perturbation theory, with the ions held, on the structure from r²SCAN", "program": "dft", "known_error": "In our tests of HSE06 on 15 magnetic insulators, beside four in which it gave no value or didn't finish, the electronic permittivity was typically 6% from the measured one, and no crystal's mean error was much over 10%, except in two compounds of Eu, whose values were 20 and 51% too high."}, "notes": ["HSE06, or a U, can also open a gap in a crystal that is really a metal, and an insulator's response then doesn't apply to it.", "The values leave out spin–orbit coupling.", "The remaining notes are on the crystal's structure and ground state.", "r²SCAN leaves the 4f electron of trivalent Ce at the Fermi level, which can make an insulator a metal. A partly filled 4f shell has several states in r²SCAN, and a calculation can end in one that is up to 0.1 eV per atom above the lowest. r²SCAN binds trivalent Yb too weakly, by about 0.6 eV for each Yb atom beyond its usual error, and divalent YbCl₂ by 0.4, in our tests against measurement. It also puts Yb's filled 4f levels too high, which narrows the gap of a compound of divalent Yb or closes it.", "r²SCAN can give a metal moments that are too large, or that the real one lacks, and can choose the wrong order."], "caution": "The crystal's structure or ground state is in some doubt; see the notes after the results.", "values": {"electronic_permittivity": null, "refractive_index": null, "principal_refractive_indices": null, "birefringence": null, "reflectance_below_the_gap": null, "electronic_polarisability_Å3_per_formula_unit": null, "electronic_permittivity_tensor": null, "born_charges_e": null}, "structure": {"cell": {"a": 3.898, "b": 12.758, "c": 9.374}, "sites": [["Ce", "4c", 0, 0.2516, 0.25], ["Yb", "4a", 0, 0, 0], ["S", "4c", 0, 0.9049, 0.25], ["S", "8f", 0, 0.3565, 0.566]], "relaxed_in": "r²SCAN", "starting_structure": "a calculated one from the Materials Project"}, "ground_state": {"method": "r²SCAN", "program": "dft", "energy_above_hull_meV_per_atom": 0, "magnetic_order": "antiferromagnetic"}, "notes_on_the_results": {"notes": ["No permittivity is given. In HSE06 the crystal doesn't keep its magnetic order.", "The crystal has no gap in r²SCAN, and a separate run found one of 1.35 eV in HSE06. The moments change markedly in HSE06: one on Ce is 0.97 μB and has turned over, against 0.70 μB in r²SCAN.", "The remaining notes are on the crystal's structure and ground state.", "With an open 4f shell on Yb, the crystal may really have a gap: in our tests r²SCAN left none in NaYbS₂, to which HSE06 gave 2.2 eV."]}, "run_times": {"this_property": ["HSE06 single point (20 atoms, 20 k-points, spin-polarised): 2.3 h on 16 vCPUs (AMD EPYC)."]}}